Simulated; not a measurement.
{"formula": "HgGa2I2", "space_group": "R-3m", "property": "Bader charges", "method": {"name": "r²SCAN+rVV10, with Bader's analysis of the density", "program": "our DFT code", "known_error": "In our tests on over 100 crystals, our DFT code's and VASP's mean charges of an element differed by 0.01 e in the median, and by about 0.3 e at most, in perchlorates, where our DFT code's match a calculation with all the electrons."}, "notes": ["A Bader charge is not an oxidation state: in a salt it's usually smaller, and in an alloy it also counts how the atoms share the space.", "Our own script averages the atoms' charges, and gives any maximum of the density on a bond between two like atoms of a non-metal or metalloid to those atoms.", "The values leave out spin–orbit coupling.", "The remaining notes are on the crystal's structure and ground state.", "With spin–orbit coupling a gap in r²SCAN+rVV10 is usually too narrow, so it needn't be nearer the real one than the gap without."], "caution": "The crystal's structure or ground state is in some doubt; see the notes after the results.", "values": {"mean_charges_e": {"Hg": -0.17, "Ga": 0.53, "I": -0.44}, "mean_basin_volumes_Å3": {"Hg": 28.3, "Ga": 19.7, "I": 45.9}}, "structure": {"cell": {"a": 4.421, "c": 28.356}, "sites": [["Hg", "3a", 0, 0, 0], ["Ga", "6c", 0, 0, 0.3854], ["I", "6c", 0, 0, 0.2254]], "relaxed_in": "r²SCAN+rVV10", "starting_structure": "a calculated one from the Alexandria database"}, "ground_state": {"method": "r²SCAN+rVV10", "program": "our DFT code", "energy_above_hull_meV_per_atom": 86, "magnetic_order": "none"}, "notes_on_the_results": {"notes": ["The remaining notes are on the crystal's structure and ground state.", "In r²SCAN+rVV10, a gap as narrow as this crystal's is often half the real one, or less."]}, "run_times": {"this_property": ["Our DFT code, r²SCAN+rVV10 single point with Bader charges (5 atoms, 338 k-points): 24 s on 4 vCPUs (Intel Xeon)."]}}